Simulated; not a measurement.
{"formula": "YMg2Zn", "space_group": "F-43m", "property": "Bader charges", "method": {"name": "r²SCAN, with Bader's analysis of the density", "program": "our DFT code", "known_error": "In our tests on over 100 crystals, our DFT code's and VASP's mean charges of an element differed by 0.01 e in the median, and by about 0.3 e at most, in perchlorates, where our DFT code's match a calculation with all the electrons."}, "notes": ["Sites are numbered by element in the order of the structure's list, and are given only where an element's atoms differ by 0.05 e or more.", "A Bader charge is not an oxidation state: in a salt it's usually smaller, and in an alloy it also counts how the atoms share the space.", "Our own script averages the atoms' charges, and gives any maximum of the density on a bond between two like atoms of a non-metal or metalloid to those atoms.", "Electrons between the atoms, as in an electride, count as an atom's unless the density has a maximum there."], "structure": {"cell": {"a": 7.024}, "sites": [["Y", "4a", 0, 0, 0], ["Mg", "4b", 0.5, 0.5, 0.5], ["Mg", "4c", 0.25, 0.25, 0.25], ["Zn", "4d", 0.75, 0.75, 0.75]], "relaxed_in": "r²SCAN", "starting_structure": "a calculated one from the Open Quantum Materials Database"}, "values": {"mean_charges_e": {"Y": 1.18, "Mg": 0.53, "Zn": -2.24}, "charges_of_unlike_sites_e": {"Mg1": 1.4, "Mg2": -0.34}, "mean_basin_volumes_Å3": {"Y": 19.8, "Mg": 15.4, "Zn": 35.9}}, "ground_state": {"method": "r²SCAN", "program": "our DFT code", "energy_above_hull_meV_per_atom": 53, "magnetic_order": "none"}, "run_times": {"this_property": ["Our DFT code, r²SCAN single point with Bader charges (4 atoms, 14×14×14 k-mesh): 15 s on 4 vCPUs (Intel Xeon)."]}}